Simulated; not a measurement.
{"formula": "Zr2Fe", "space_group": "C2/m", "property": "magnetic ground state among collinear orders", "method": {"name": "r²SCAN", "program": "dft", "known_error": "On metals of V to Ni other than oxides and halides in our tests, it told rightly whether a magnet has a net moment or is an antiferromagnet in 82 of 96, made strong magnets' net moments 14% too large on average, and gave moments to 13 of 22 that have no magnetic order. Its competing phases and elements may have used any of our builds. Put on one zero, their energies agreed within 0.13 meV per atom in nine of ten, but about one magnetic run in fifty ended in another state."}, "notes": ["The moments are spins alone, and a site's is that within a sphere whose radius is about 0.4 of its atom's shortest bond.", "A label such as Zr1 counts that element's sites, in the structure's order.", "r²SCAN puts the magnetic metals Cr, Fe and Co too low in energy beside many of their compounds, so one that has been made can seem unstable, most of all where that element is among its competing phases.", "Plain r²SCAN's moments in the antiferromagnetic metals that we tested were about right where the measured ones are large, but 1 to 2 μB too high where those are about 2 μB or less. Plain r²SCAN also gives moments, small or large, to many metals that have no magnetic order."], "caution": "Some of these results are doubtful; see the notes after them.", "values": {"magnetic_order": "antiferromagnetic", "kind_of_order_is_decided_in_this_method": true, "net_moment_μB_per_formula_unit": 0.0, "site_moments_μB": {"Zr1": [0.16, -0.16], "Zr2": [0.21, -0.21], "Fe": [1.76, -1.76]}, "list_of_orders": [{"order": "parallel spins", "energy_meV_per_magnetic_atom": 0}, {"order": "the ground state's order (spins opposed in none of the Fe–Fe pairs at 2.61 Å, all at 4.39 Å and all at 4.90 Å)", "energy_meV_per_magnetic_atom": 0.0}, {"order": "spins opposed in none of the Fe–Fe pairs at 2.61 Å, half at 4.39 Å and all at 4.90 Å", "energy_meV_per_magnetic_atom": 8.6}, {"order": "spins opposed in all of the Fe–Fe pairs at 2.61 Å, all at 4.39 Å and none at 4.90 Å", "energy_meV_per_magnetic_atom": 16.4}]}, "structure": {"cell": {"a": 11.099, "b": 3.349, "c": 7.511, "beta": 124.33}, "sites": [["Zr", "4i", 0.0867, 0, 0.3737], ["Zr", "4i", 0.3384, 0, 0.929], ["Fe", "4i", 0.3646, 0, 0.3234]], "relaxed_in": "r²SCAN", "starting_structure": "a calculated one from the Alexandria database"}, "ground_state": {"method": "r²SCAN", "program": "dft", "energy_above_hull_meV_per_atom": 119}, "notes_on_the_results": {"notes": ["By their coarse meshes of k-points, the list's energies can be several meV off.", "Another structure of this formula, a measured one (COD 1523794) in space group I4/mcm, lies 7 meV per atom below the crystal.", "Spins are parallel out to 4.28 Å, and opposed in all of the Fe–Fe pairs at 4.35 Å and in all at 4.89 Å. The spins form alternating (010) layers, 1.7 Å apart.", "This is the lowest state found from 19 collinear starts. The list's distances and energies, per Fe, are from rougher runs with fewer k-points, on the structure relaxed from parallel spins. With the two compared states relaxed and with the full k-points, this state lies 8.1 meV per Fe below parallel spins. The list leaves out further states, from +19.1 up."]}}